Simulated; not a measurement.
{"material": "IrGa on diamond(110)", "family": "contacts to diamond", "design": {"semiconductor": "diamond", "face": "(110)", "contact": "IrGa", "termination": null}, "name": "IrGa on diamond(110)", "semiconductor": "diamond", "semiconductor_face": "(110)", "contact": "IrGa", "contact_structure": "relaxed from COD 1523837", "contact_space_group": "Pm-3m", "spin": "none, so any magnetic order is left out", "terminating_element": null, "segregated_element": null, "method": "Periodic cells of alternating semiconductor and contact, each with two interfaces and its own orientation of the contact, which takes the strain. The learned potential PET-MAD chose each cell's endings and arrangement. Our DFT code then relaxed all but the semiconductor's middle in r²SCAN (PAW, 480 eV). A barrier joins r²SCAN's Fermi level to the bulk's HSE06 band edges through the electrostatic potential in that middle, with spin–orbit coupling in the valence edge. It and the interface energy are means of the cell's two interfaces. The interface energy is against the bulk semiconductor and the strained contact, whose strain energy is the learned potential's, at the chemical potentials given, which are in the middle of any range that is left free, and against the pure element for any added atoms. That with no reservoir has each cell at the potentials that favour it least, of those that the two crystals allow. A relaxation has settled once its forces are under 0.12 eV/Å and the next step promises under 0.03 eV, or once they are under 0.35 eV/Å and two steps have gained under 0.03 eV.", "check_against_measurements": {"summary": "This method failed its comparison with measurements on such contacts. Against published hole barriers of 38 contacts on bare or terminated diamond, it was 0.62 eV off (root mean square), and 0.31 eV too high on average. The difference between two contacts or terminations was 0.66 eV off, which ties with the 0.67 eV of predicting none. Compounds and interface energies are unchecked. That comparison came before terminated faces were made to keep their order, and a rerun of most of those cases was no better. The calculated gap is 5.30 eV, against a measured 5.47 (as quoted by Baumann and Nemanich, Journal of Applied Physics 83, 2072, 1998). So these values are this method's, and aren't known to be a real contact's.", "properties": {}}, "notes": ["with one cell, the barrier is that of the arrangement found, and another search could give a different one", "every interface is clean and at 0 K; the search lets the outer 3 to 4 Å of each crystal mix, which for a reactive metal can take up most or all of the contact, as that may be only 11 Å thick", "the search is short and can miss the lowest arrangement, and the barriers have no image lowering or band bending", "the k-mesh is shifted to leave out the zone's centre, so states at a band's very edge aren't sampled; a negative barrier means that the Fermi level lies in the band, and its size is rough", "VASP supplied the band edges' small steps from the k-mesh to the true extrema, and the spin–orbit shift"], "electron_barrier_eV": 4.32, "hole_barrier_eV": 0.98, "hse06_band_gap_eV": 5.3, "interface_energy_J_per_m2": 3.46, "interface_energy_with_no_reservoir_J_per_m2": 3.71, "values_are": "means over the cells", "cells_without_a_result": 0, "barrier_standard_error_eV": 0.14, "barrier_standard_error_is": "from the 0.14 eV by which such a contact's cells usually scatter", "chemical_potentials_against_the_elements_eV": {"C": 0.0, "Ir": -0.43, "Ga": -0.43}, "cells": [{"contact_face": "(110)", "contact_strains_percent": [1.9, 1.9], "area_angstrom2": 26.9, "formula": "C72Ga14Ir12", "electron_barrier_eV": 4.32, "hole_barrier_eV": 0.98, "interface_energy_J_per_m2": 3.46, "k_mesh": [6, 4, 1], "largest_force_eV_per_angstrom": 0.291, "relaxation_settled": true, "thickest_mixed_layer_angstrom": 0.0, "contact_atoms": 26, "contact_atoms_over_3.6_angstrom_from_the_semiconductors": 20, "structure_from_the_learned_potential": {"lattice_angstrom": [[2.518, 3.561, 0.0], [-5.035, 3.561, 0.0], [2.237, -0.246, 29.59]], "species": ["Ga", "Ga", "Ir", "Ir", "Ga", "Ir", "Ga", "C", "C", "C", "C", "C", "C", "C", "C", "C", "C", "C", "C", "C", "C", "C", "C", "C", "C", "C", "C", "C", "C", "C", "C", "C", "C", "C", "C", "C", "C", "C", "C", "C", "C", "C", "C", "C", "C", "C", "C", "C", "C", "C", "C", "C", "C", "C", "C", "C", "C", "C", "C", "C", "C", "C", "C", "C", "C", "C", "C", "C", "C", "C", "C", "C", "C", "C", "C", "C", "C", "C", "C", "Ga", "Ir", "Ga", "Ir", "Ir", "Ga", "Ga", "Ir", "Ir", "Ga", "Ga", "Ir", "Ir", "Ga", "Ga", "Ir", "Ir", "Ga", "Ga"], "cartesian_positions_angstrom": [[-1.132, 1.528, -10.573], [-3.663, 3.178, -10.481], [-1.142, 4.151, -10.657], [1.398, 2.339, -10.654], [0.304, 3.488, -8.661], [0.146, 0.68, -8.544], [-2.261, 4.106, -8.367], [-2.498, 2.588, -6.984], [-2.514, 6.251, -6.959], [-1.278, 5.367, -6.943], [1.227, 1.81, -6.911], [-1.208, 1.798, -6.895], [0.002, 2.662, -6.872], [-1.262, 4.455, -5.686], [-3.772, 4.435, -5.679], [-2.507, 3.554, -5.689], [1.272, 4.436, -5.669], [0.001, 0.004, -5.662], [0.002, 3.588, -5.663], [-2.514, 2.67, -4.413], [-1.262, 5.343, -4.412], [-2.517, 6.228, -4.408], [0.002, 2.676, -4.404], [1.265, 1.777, -4.402], [-1.255, 1.782, -4.402], [-2.518, 3.561, -3.147], [-1.259, 4.451, -3.147], [-2.518, 7.121, -3.147], [-3.777, 4.451, -3.147], [0.0, 3.561, -3.147], [-1.259, 0.89, -3.147], [-1.259, 5.341, -1.888], [-2.518, 2.67, -1.888], [-3.777, 5.341, -1.888], [-2.518, 6.231, -1.888], [-1.259, 1.78, -1.888], [0.0, 2.67, -1.888], [-2.518, 3.561, -0.629], [-1.259, 4.451, -0.629], [-2.518, 7.121, -0.629], [-3.777, 4.451, -0.629], [0.0, 3.561, -0.629], [1.259, 4.451, -0.629], [-1.259, 5.341, 0.629], [-2.518, 2.67, 0.629], [-3.777, 5.341, 0.629], [-2.518, 6.231, 0.629], [-1.259, 1.78, 0.629], [0.0, 2.67, 0.629], [-2.518, 3.561, 1.888], [-1.259, 4.451, 1.888], [-2.518, 7.121, 1.888], [-3.777, 4.451, 1.888], [0.0, 3.561, 1.888], [1.259, 4.451, 1.888], [-1.259, 5.341, 3.147], [-2.518, 2.67, 3.147], [-3.777, 5.341, 3.147], [-2.518, 6.231, 3.147], [-1.259, 1.78, 3.147], [0.0, 2.67, 3.147], [-5.033, 3.559, 4.397], [1.257, 4.454, 4.401], [-3.778, 4.45, 4.4], [0.0, 3.567, 4.404], [-1.253, 4.452, 4.406], [-2.516, 3.565, 4.41], [-2.513, 6.201, 5.651], [0.011, 2.667, 5.657], [1.254, 1.792, 5.666], [-1.256, 1.798, 5.674], [-2.521, 2.68, 5.684], [-1.246, 5.34, 5.681], [-5.024, 3.57, 6.857], [-3.812, 4.431, 6.891], [1.305, 4.421, 6.905], [-1.23, 4.424, 6.933], [0.009, 3.546, 6.948], [-2.525, 3.639, 6.982], [-2.769, 2.121, 8.361], [-0.136, 1.992, 8.531], [-2.812, 6.308, 8.652], [1.119, 3.9, 10.643], [-1.365, 5.655, 10.65], [-1.364, 3.063, 10.468], [-3.896, 4.71, 10.565], [-0.15, 2.108, 12.69], [-2.641, 3.904, 12.721], [-2.67, 6.563, 12.679], [-0.12, 4.777, 12.714], [1.123, 3.873, 14.785], [-1.4, 5.681, 14.796], [-3.914, 4.776, 14.79], [-1.396, 2.995, 14.79], [-0.152, 2.09, 16.859], [-2.646, 3.883, 16.887], [-2.642, 6.549, 16.9], [-0.155, 4.774, 16.87]]}, "structure_relaxed_in_r2scan": {"lattice_angstrom": [[2.518, 3.561, 0.0], [-5.035, 3.561, 0.0], [2.141, -0.234, 29.517]], "species": ["Ga", "Ga", "Ir", "Ir", "Ga", "Ir", "Ga", "C", "C", "C", "C", "C", "C", "C", "C", "C", "C", "C", "C", "C", "C", "C", "C", "C", "C", "C", "C", "C", "C", "C", "C", "C", "C", "C", "C", "C", "C", "C", "C", "C", "C", "C", "C", "C", "C", "C", "C", "C", "C", "C", "C", "C", "C", "C", "C", "C", "C", "C", "C", "C", "C", "C", "C", "C", "C", "C", "C", "C", "C", "C", "C", "C", "C", "C", "C", "C", "C", "C", "C", "Ga", "Ir", "Ga", "Ir", "Ir", "Ga", "Ga", "Ir", "Ir", "Ga", "Ga", "Ir", "Ir", "Ga", "Ga", "Ir", "Ir", "Ga", "Ga"], "cartesian_positions_angstrom": [[-1.077, 1.512, -10.568], [-3.614, 3.147, -10.482], [-1.082, 4.104, -10.643], [1.449, 2.358, -10.625], [0.344, 3.51, -8.641], [0.228, 0.692, -8.526], [-2.212, 4.09, -8.375], [-2.487, 2.592, -6.964], [-2.501, 6.239, -6.948], [-1.267, 5.366, -6.928], [1.24, 1.797, -6.902], [-1.219, 1.818, -6.866], [0.01, 2.647, -6.86], [-1.256, 4.452, -5.685], [-3.764, 4.44, -5.673], [-2.507, 3.556, -5.678], [1.273, 4.436, -5.675], [0.007, 0.002, -5.672], [0.007, 3.582, -5.656], [-2.517, 2.667, -4.419], [-1.263, 5.342, -4.406], [-2.518, 6.23, -4.413], [0.008, 2.672, -4.4], [1.267, 1.772, -4.407], [-1.254, 1.789, -4.407], [-2.518, 3.561, -3.147], [-1.259, 4.451, -3.147], [-2.518, 7.121, -3.147], [-3.777, 4.451, -3.147], [0.0, 3.561, -3.147], [-1.259, 0.89, -3.147], [-1.259, 5.341, -1.888], [-2.518, 2.67, -1.888], [-3.777, 5.341, -1.888], [-2.518, 6.231, -1.888], [-1.259, 1.78, -1.888], [0.0, 2.67, -1.888], [-2.518, 3.561, -0.629], [-1.259, 4.451, -0.629], [-2.518, 7.121, -0.629], [-3.777, 4.451, -0.629], [0.0, 3.561, -0.629], [1.259, 4.451, -0.629], [-1.259, 5.341, 0.629], [-2.518, 2.67, 0.629], [-3.777, 5.341, 0.629], [-2.518, 6.231, 0.629], [-1.259, 1.78, 0.629], [0.0, 2.67, 0.629], [-2.518, 3.561, 1.888], [-1.259, 4.451, 1.888], [-2.518, 7.121, 1.888], [-3.777, 4.451, 1.888], [0.0, 3.561, 1.888], [1.259, 4.451, 1.888], [-1.259, 5.341, 3.147], [-2.518, 2.67, 3.147], [-3.777, 5.341, 3.147], [-2.518, 6.231, 3.147], [-1.259, 1.78, 3.147], [0.0, 2.67, 3.147], [-5.035, 3.558, 4.4], [1.259, 4.451, 4.402], [-3.776, 4.438, 4.403], [-0.001, 3.569, 4.407], [-1.258, 4.45, 4.405], [-2.517, 3.563, 4.415], [-2.517, 6.203, 5.647], [0.006, 2.668, 5.66], [1.252, 1.793, 5.666], [-1.258, 1.793, 5.664], [-2.518, 2.673, 5.672], [-1.251, 5.342, 5.682], [-5.033, 3.578, 6.851], [-3.803, 4.409, 6.856], [1.292, 4.432, 6.888], [-1.236, 4.423, 6.92], [-0.001, 3.547, 6.94], [-2.532, 3.634, 6.958], [-2.806, 2.137, 8.368], [-0.212, 1.971, 8.518], [-2.845, 6.275, 8.634], [1.088, 3.866, 10.619], [-1.418, 5.681, 10.635], [-1.403, 3.077, 10.475], [-3.94, 4.712, 10.561], [-0.197, 2.104, 12.67], [-2.675, 3.907, 12.705], [-2.709, 6.563, 12.661], [-0.161, 4.779, 12.666], [1.077, 3.869, 14.747], [-1.432, 5.68, 14.763], [-3.954, 4.775, 14.755], [-1.436, 2.995, 14.755], [-0.198, 2.081, 16.805], [-2.676, 3.884, 16.84], [-2.682, 6.548, 16.849], [-0.195, 4.771, 16.844]]}}], "notes_on_the_results": {"notes": ["the search could add or remove atoms at the chemical potentials given, as if from a reservoir, and the interface energy includes what that gained; had the two crystals been their only source, with pure elements left over, the same cells would give 3.71 J/m², or less if those elements reacted in turn"]}, "run_times": ["structure search with the learned potential PET-MAD, 4 runs (98 to 198 atoms): 718 to 1,465 s each on 16 vCPUs (AMD EPYC).", "r²SCAN relaxation in our DFT code (98 atoms): 119 s on 16 vCPUs (Intel Xeon).", "r²SCAN single point in our DFT code (98 atoms): 164 s on 16 vCPUs (AMD EPYC)."]}